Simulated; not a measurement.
{"formula": "HoNiSb", "space_group": "F-43m", "property": "relaxed structure and ground state", "method": {"name": "PBEsol", "program": "our DFT code", "in_general": "The crystal is relaxed with density functional theory in our DFT code, a plane-wave PAW code, using PBEsol, a GGA functional, with spin. DFT starts from a learned potential's guess (PET-MAD or PET-OMat) where that lies near the starting structure, and from the starting structure too where the guess goes far. A few collinear magnetic orders are tried wherever a moment survives, and the relaxation keeps the starting symmetry unless such an order lowers it. All this is at 0 K, for perfectly ordered crystals, without zero-point energy, spin–orbit coupling, a Hubbard U or long-range dispersion forces.", "caveats": ["Holding 4f in the core can leave false steps in formation energy against La and Lu, which keep it in the valence. We haven't measured them in PBEsol. A frozen 4f shell overstates the lanthanides' contraction. In our r²SCAN tests against measured cells, insulators' volumes were typically 2% too large with Pr or Nd and 1 to 2% too small with Dy to Tm, against 0.5% too large with Y, La or Lu.", "Our PAW files hold the 4f electrons of Ho in the core, as those of a trivalent ion, so its 4f moments and levels are left out unless a method treats that shell by name."]}, "notes": ["Ho is calculated as trivalent, with its 4f electrons held in the core, so their moment and levels are left out. Its PAW file is pslibrary's, regenerated by Quantum ESPRESSO 7.5's atomic code with an added f projector that was set by agreement with VASP.", "Holding 4f in the core can leave false steps in formation energy against La and Lu, which keep it in the valence. We haven't measured them in PBEsol. A frozen 4f shell overstates the lanthanides' contraction. In our r²SCAN tests against measured cells, insulators' volumes were typically 2% too large with Pr or Nd and 1 to 2% too small with Dy to Tm, against 0.5% too large with Y, La or Lu."], "values": {"volume_Å3_per_atom": 20.2, "density_g_per_cm3": 9.46, "formation_energy_eV_per_atom": -0.953, "band_gap_eV": 0.31, "least_direct_gap_eV": 1.26, "magnetic_order_without_4f_moments": "none"}, "structure": {"cell": {"a": 6.236}, "sites": [["Ho", "4a", 0, 0, 0], ["Ni", "4c", 0.25, 0.25, 0.25], ["Sb", "4b", 0.5, 0.5, 0.5]], "relaxed_in": "PBEsol", "starting_structure": "a measured one from the Crystallography Open Database", "before_relaxation": {"space_group": "F-43m", "cell": {"a": 6.29}, "sites": [["Ho", "4a", 0, 0, 0], ["Ni", "4c", 0.25, 0.25, 0.25], ["Sb", "4b", 0.5, 0.5, 0.5]]}}, "measured": ["Measured at an unlisted temperature: a = 6.290 Å (Proc. Rare Earth Res. Conf., 11th 2, 642, 1974; COD 1537832). The relaxed volume is 2.5% smaller."], "notes_on_the_results": {"notes": ["Relaxed HoNiSb: space group F-43m, 3 atoms in the primitive cell, 20.20 Å³ per atom, 9.46 g/cm³", "Neighbours: Ho has 4 Ni at 2.70 Å and 6 Sb at 3.12 Å. Ni has 4 Ho at 2.70 Å and 4 Sb at 2.70 Å. Sb has 4 Ni at 2.70 Å and 6 Ho at 3.12 Å.", "Formation energy: −0.953 eV per atom, from hcp Ho (space group P6_3/mmc), ferromagnetic fcc Ni (space group Fm-3m) and rhombohedral Sb (space group R-3m).", "Magnetism: no moments survive from a start with parallel spins. Ho's 4f moment is left out, since its 4f electrons are held in the core.", "Band gap (PBEsol): 0.31 eV, indirect, from Γ to X. The least direct gap is 1.26 eV, at a point near k = (0.17, 0.06, 0). Here k is in the reciprocal axes of the conventional cell."]}, "run_times": {"this_calculation": ["The learned potential PET-OMat, first guess at the structure, which DFT may not use (3 atoms): 7 s on 4 vCPUs (Intel Xeon).", "Our DFT code, PBEsol single point, 5 runs (3 atoms): from 2 s (6×6×6 k-mesh, light settings) to 4 s (5×5×5 k-mesh, spin-polarised) on 4 vCPUs (Intel Xeon), summing to 15 s.", "Our DFT code, PBEsol relaxation (3 atoms, 7×7×7 k-mesh, 5 steps): 9 s on 4 vCPUs (Intel Xeon).", "Our DFT code, PBEsol single point with band energies, 3 runs (3 atoms, 7×7×7 k-mesh): from 3 s (bands at 11 k-points) to 5 s (bands at 73 k-points) on 4 vCPUs (Intel Xeon), summing to 11 s.", "Together these used 2.8 vCPU-minutes."]}}